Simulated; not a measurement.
{"formula": "Sr3P6O6N8", "space_group": "P-3", "property": "barrier to an ion's migration", "of": {"ion": "Sr", "charge": 2, "mechanism": "vacancy", "path": "the easiest"}, "method": {"name": "r²SCAN in a supercell, on paths from nudged elastic bands in the learned potential PET-MAD", "program": "The DFT code, with UPET 0.3.1 and ASE 3.30 for the paths", "known_error": "For doubly charged ions in crystals without moments we have compared only four barriers with measurements, which plain r²SCAN missed by 0.1 to 0.3 eV, three of them too low."}, "notes": ["The barrier is the least energy, above the lowest form of one isolated vacancy, at which the hops that were found join into an endless path. The energy to make the vacancy, its binding to other defects, and zero-point motion are left out.", "The supercell has 69 atoms and repeats every 9.5 Å, with the crystal's lattice held. The vacancy is made by removing Sr²⁺, against a uniform background charge, so no polaron goes with it.", "The potential's own figures and the size corrections come from structures that the learned potential PET-MAD relaxed and DFT didn't. The potential was trained on r²SCAN, and has no notion of charge.", "Each energy has its own size correction, for the strain between the defect and its periodic copies, which the potential finds in a cell of 276 atoms. By a sum over point charges, the charge's interaction with its copies makes the barrier too high by about 1.1 eV divided by the static permittivity, which wasn't calculated.", "An element's sites are numbered in the order in which the structure lists them.", "Fixed settings of the search for hops, unless a run says otherwise: BFGS relaxes the defect's forms to 0.015 eV/Å or for 150 steps, whichever comes first. Each hop is first relaxed halfway along, in up to 5 of the roomiest ways past the atoms in between. Only hops that may bear on a barrier, and a few more, get a band, by one of those ways. Another way gets one only if its middle lies below that band's top, so a lower way can be missed. A band starts with 5 to 9 images between its ends, and has springs of 1 eV/Å² and the improved tangent. FIRE moves it to 0.3 eV/Å or for 25 steps, and then, with its top image climbing and looser limits for the others, to 0.04 eV/Å or for 80 steps. A band that passes a resting place is split there. A top image that hasn't settled is then moved on its own, by BFGS. A hop is given up if its ends relax to other places, if over 0.12 eV/Å is left on its top image, or if an atom jumps over 2.2 Å between images. In a larger cell BFGS relaxes each form and saddle to 0.01 eV/Å or for 110 steps, with a saddle kept from moving along its unstable mode, or along its band if none is found. It counts as lost there if its fastest atom's distance to one of its 4 nearest neighbours changes by over 0.3 Å. Any band still running 120 minutes into the search is stopped, and so is any relaxation at 180 minutes.", "Fixed settings of the denser bands in PET-MAD: up to 12 hops that still have no saddle, and may decide the easiest path or the barrier that was asked for, get such bands from two starts, and keep the lower. Those have 7 to 35 images between their ends, whatever number the run has set, and springs of 5 eV/Å². FIRE moves them whole for up to 250 steps, and only then do their top images climb, by BFGS. They are given up 220 minutes into the search, and in this potential the search's other two limits on time are 180 minutes longer than usual.", "Fixed settings of DFT's correction of a hop: it takes up to 10 quasi-Newton steps, which start from the potential's force constants and move no atom over 0.2 Å. They end once the next is predicted to change the energy by under 0.02 eV, or 0.06 after the last that is allowed, and that change is added. A saddle whose first forces reach 0.15 eV/Å (rms) is also tested by a step off it, if any step is left.", "The remaining notes are on the crystal's structure and ground state.", "The gap in r²SCAN is typically 20 to 30% too narrow, by our tests."], "caution": "Some of these results are doubtful; see the notes after them.", "values": {"barrier_eV": 2.41, "path_crosses_the_crystal": "in the ab plane", "hops_calculated_in_DFT": [{"between": "Sr2 and Sr1", "length_Å": 4.28, "saddle_above_the_lowest_form_eV": 2.41}, {"between": "Sr2 and Sr2", "length_Å": 4.45, "saddle_above_the_lowest_form_eV": 2.42}], "energy_above_the_lowest_form_eV": {"Sr2": 0.0, "Sr1": 0.04}, "neighbours_of_the_moving_ion": {"at_the_limiting_saddle": "2 O at 2.19 to 2.24 Å and 1 N at 2.36 Å", "nearest_other_atom_there": "O at 2.69 Å", "nearest_O_there_had_they_not_moved": "1.56 to 1.85 Å", "nearest_O_when_it_is_on_its_lattice_site": "6 at 2.62 Å"}, "size_correction_in_the_barrier_eV": -0.47, "by_the_learned_potential_alone": {"barrier_eV": 2.45, "energies_along_the_limiting_hop_without_size_correction_eV": [0.05, 0.43, 1.4, 2.39, 2.88, 2.32, 1.23, 0.35, 0.0], "limiting_hop_bows_by_Å": 0.2}}, "structure": {"cell": {"a": 7.312, "c": 6.031}, "sites": [["Sr", "1a", 0, 0, 0], ["Sr", "2d", "1/3", "2/3", 0.1158], ["P", "6g", 0.176, 0.3982, 0.6104], ["O", "6g", 0.0739, 0.3641, 0.8387], ["N", "2d", "1/3", "2/3", 0.58], ["N", "6g", 0.0275, 0.3302, 0.3942]], "relaxed_in": "r²SCAN", "starting_structure": "a measured one from the Crystallography Open Database"}, "ground_state": {"method": "r²SCAN", "program": "dft", "energy_above_hull_meV_per_atom": 0, "magnetic_order": "none"}, "notes_on_the_results": {"notes": ["As the potential relaxes it, without DFT, the vacancy is lowest at Sr1. It is 0.09 eV higher at Sr2.", "The potential's figures are counted from its own lowest form, which it puts 0.09 eV below the one that is lowest in r²SCAN.", "For the vacancy, DFT's energy is that of a structure which the potential relaxed and DFT didn't, since DFT's forces on it were already small.", "On the potential's vacancy and saddle, r²SCAN found forces of 0.15 eV/Å (rms). Relaxing the saddle in r²SCAN moved atoms by up to 0.05 Å. That took 1 step for the saddle.", "No barrier is given for all three directions, since the search in the learned potential found no path in all three directions among the hops of up to 6.3 Å that it screened. It dropped 3 of those, for lying over about 5 eV halfway or for sliding to another resting place. Longer hops weren't tried.", "In the supercell the potential has 2.88 eV for the saddle that limits its own easiest path, and on the same structures, with no atom moved, a second potential, PET-OMat, has 2.94 eV.", "The search follows a limited number of forms and hops, and can miss a lower path. Of 5 candidate hops, 2 were followed to a saddle."]}, "run_times": {"this_property": ["The learned potential PET-MAD, relaxations and nudged elastic bands for a vacancy's hops, then single points of the smaller cell in PET-OMat (68 atoms, at least 2 paths, minima and saddles relaxed again with 275 atoms): 4.7 min on 16 vCPUs (AMD EPYC).", "The learned potential PET-MAD, finite-difference Hessian to precondition DFT's steps, 4 runs (68 atoms): 74 to 77 s each on 4 vCPUs (AMD EPYC), summing to 5.0 min.", "r²SCAN single point, 3 runs (68 atoms, 1 k-point, charged cell): 16 to 17 s each on 4 vCPUs (AMD EPYC), summing to 50 s.", "r²SCAN single point, 5 runs (68 atoms, 1 k-point, charged cell): 13 to 17 s each on 4 vCPUs (AMD EPYC), summing to 74 s.", "Together these used 1.7 vCPU-hours."]}}